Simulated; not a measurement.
{"formula": "Fe3IBr7", "space_group": "P1", "property": "refractive index and optical absorption", "method": {"name": "r²SCAN+U+rVV10 by independent particles, moved to HSE06's gap, without excitons, local fields, phonons or spin–orbit coupling", "program": "dft", "known_error": "We have no test on magnets, and in our tests on 54 other crystals with direct gaps over 1.2 eV, it missed the refractive index measured below the gap by 3% on average."}, "notes": ["In a magnet one shift for all transitions is crude, and those within an ion's own shell, which colour many such crystals, are missing. Local fields would lower the index and the absorption most for light polarised perpendicular to its layers. In our tests on four layered semiconductors, that index less the one within the layers was 0.2 to 0.6 too high, so a large birefringence may be half the real one, and a small one many times too small or of the wrong sign. If p, d or f levels of I form a band edge, spin–orbit coupling mixes them, which can brighten a weak or forbidden transition, though not one that parity forbids, and can shrink the spread between polarisations.", "Spin–orbit coupling, which is left out, narrows the band gap by an estimated 0.06 eV, and may move the onsets by as much.", "The onsets share the error of HSE06's gap. In our tests on 44 magnetic insulators of 3d metals, HSE06 missed the measured gap, mostly an edge of absorption, by 0.7 eV on average, and was usually too wide.", "The remaining notes are on the crystal's structure and ground state.", "In our tests on five chlorides and bromides, the gap in r²SCAN with a U was up to 1.5 eV too narrow.", "r²SCAN+U+rVV10 can choose the wrong magnetic order, or give one to a crystal that really has none.", "With a U, an order of the d orbitals can distort a crystal far more than it really does."], "structure": {"cell": {"a": 6.265, "b": 7.513, "c": 7.513, "alpha": 60.39, "beta": 89.85, "gamma": 89.36}, "sites": [["Fe", "1a", 0, 0, 0], ["Fe", "1a", 0.0012, 0.506, 0.4927], ["Fe", "1a", 0.0026, 0.5058, 0.9981], ["I", "1a", 0.2813, 0.3389, 0.8281], ["Br", "1a", 0.229, 0.8196, 0.3338], ["Br", "1a", 0.2298, 0.3462, 0.3232], ["Br", "1a", 0.2296, 0.822, 0.8468], ["Br", "1a", 0.7522, 0.6656, 0.1663], ["Br", "1a", 0.7764, 0.1859, 0.1505], ["Br", "1a", 0.7778, 0.188, 0.6585], ["Br", "1a", 0.7794, 0.6644, 0.6693]], "relaxed_in": "r²SCAN+U+rVV10 (U = 2.5 eV on Fe)", "starting_structure": "a calculated one from the Alexandria database"}, "values": {"refractive_index_at_long_wavelengths": 2.34, "electronic_permittivity": 5.46, "refractive_index_at_589_nm": 2.88, "refractive_index_at_589_nm_by_polarisation": {"along a": 2.65, "at 16° from b": 2.96, "at 45° from c": 3.03}, "birefringence_at_long_wavelengths": 0.121, "birefringence_at_589_nm": 0.374, "abbe_number": null, "onset_of_direct_absorption_at_1_per_μm_eV": 1.83, "onset_above_band_gap_eV": 0.06, "onset_of_direct_absorption_at_10_per_μm_eV": 2.18, "direct_absorption_at_589_nm_per_μm": 7.1, "efficiency_of_an_ideal_solar_cell_0.5_μm_thick_by_direct_absorption_percent": 25.7}, "ground_state": {"method": "r²SCAN+U+rVV10", "program": "dft", "energy_above_hull_meV_per_atom": 80, "magnetic_order": "antiferromagnetic"}, "notes_on_the_results": {"notes": ["Every transition is moved up by 0.56 eV, which makes the least direct gap 1.78 eV, as in HSE06. That is also its band gap, to within 0.02 eV.", "The transition across r²SCAN+U+rVV10's least direct gap is forbidden or nearly so: its Kane energy 2|p|²/m is under 0.01 eV. No transition at that point up to 3.0 eV higher has a mean Kane energy of 1 eV.", "Some polarisation reaches 1 per μm at 1.81 eV, and at 1.92 eV all of them do, a spread of 0.11 eV. The first polarisation lies at 32° from a and the last at 39° from b, 87° apart.", "Up to 9 eV, the mean ε₂, smoothed by 0.1 eV, has peaks of 5.8 at 2.6 eV, 3.2 at 4.2 eV and 5.6 at 8.5 eV.", "Light of 589 nm lies above the direct gap, so the index there is the real part of a complex one, which we haven't tested and which can change fast with the wavelength. The mean index doesn't rise from 656 nm to 486, where it is 2.82 and 2.66, so it has no Abbe number.", "Sunlight (AM1.5G) offers 20.5 mA/cm² above the band gap of 1.77 eV, of which a film 500 nm thick on a mirror, with no reflection at its front, absorbs 19.0. With only the radiative loss of a perfect absorber with that gap, a film's efficiency would be 25.7%.", "The remaining notes are on the crystal's structure and ground state.", "The crystal's structure is within 0.1 Å of space group Cm.", "The crystal's relaxation began in space group P3m1 with 11 atoms in the primitive cell, and didn't keep that symmetry."]}, "run_times": {"this_property": ["HSE06 single point with band energies, 2 runs (22 atoms, 18 k-points, bands at 8 k-points, spin-polarised): 2.8 to 3.6 min each on 32 vCPUs (Intel Xeon).", "PBEsol+U single point, 2 runs (22 atoms, 6 k-points, spin-polarised): 28 to 35 s each on 4 vCPUs (Intel Xeon).", "PBEsol+U search for the lowest filling of the orbitals (22 atoms, 6 k-points, spin-polarised, light settings): 4.0 min on 4 vCPUs (Intel Xeon).", "r²SCAN+U+rVV10 single point with independent-particle optics (22 atoms, 64 k-points, 32-point k-mesh for the optics, 253 bands, k·p interpolation between the k-points, spin-polarised): 4.1 min on 16 vCPUs (Intel Xeon).", "r²SCAN+U+rVV10 single point with independent-particle optics (22 atoms, 64 k-points, 1 k-point for the optics, 64 empty bands, spin-polarised): 9.7 min on 16 vCPUs (Intel Xeon).", "Together these used 7.4 vCPU-hours."]}}